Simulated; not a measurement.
{"formula": "Na3Np2VN6", "space_group": "C2/m", "property": "Mössbauer parameters", "of": {"nucleus": "237Np"}, "method": {"name": "r²SCAN", "program": "dft", "known_error": "In our tests its isomer shifts missed 6 measured ones by 6 mm/s on average, of a range of 92."}, "notes": ["The parameters are for atoms at rest. They are calculated with harder PAW data than usual. Velocities are for the γ ray of 59.54 keV. The coupling is eQVzz, for the ground level's tabulated quadrupole moment Q of +3886 mb (Stone, IAEA, INDC(NDS)-0833, 2021).", "The isomer shift is against NpAl₂, from the density at the nucleus by a straight line that is fitted to the measured shifts of 6 sites. So few sites, of which only one is in a metal, make the known error itself unsure. The one of Np(VI) was missed by 16 mm/s when it was left out of the fit. We haven't compared this nucleus's calculated couplings with measured ones.", "Spin–orbit coupling is left out, which can move the gradients at and beside Np. In our tests it moved some heavy elements' by next to nothing, and Bi's in Bi₂Se₃ by over half.", "The gradients are those of the magnetic state, whose order, uneven filling of the orbitals or slight distortion can give a site a gradient or an asymmetry that the structure's symmetry forbids.", "The remaining notes are on the crystal's structure and ground state.", "A partly filled 5f shell has several states in r²SCAN, and a calculation can end in one that is up to 0.1 eV per atom above the lowest, with another gap and another ranking of the magnetic orders. In our tests, r²SCAN's volumes for metals with moments on uranium, plutonium or americium ran from 6% too small to 15% too large.", "The ground state's moments on neptunium are the spins alone, without the orbital moments that spin–orbit coupling brings. The real moments on neptunium, and their order, may be quite different, and in many such metals they vanish.", "r²SCAN puts the filled 5f levels of neptunium too high and the empty ones too low, so the real gap may be much wider than r²SCAN's.", "The ground state's two gaps alone don't show whether spin–orbit coupling has inverted the bands.", "r²SCAN can choose the wrong magnetic order, or give one to a crystal that really has none."], "caution": "The crystal's structure or ground state is in some doubt; see the notes after the results.", "values": {"sites": {"Np": {"isomer_shift_mm_per_s": -45, "quadrupole_coupling_mm_per_s": null}}}, "structure": {"cell": {"a": 5.699, "b": 9.882, "c": 5.912, "beta": 108.52}, "sites": [["Na", "2a", 0, 0, 0], ["Na", "4g", 0, 0.3406, 0], ["Np", "4h", 0, 0.1668, 0.5], ["V", "2d", 0, 0.5, 0.5], ["N", "4i", 0.2339, 0, 0.6873], ["N", "8j", 0.226, 0.3361, 0.6874]], "relaxed_in": "r²SCAN", "starting_structure": "a calculated one from the Alexandria database"}, "ground_state": {"method": "r²SCAN", "program": "dft", "energy_above_hull_meV_per_atom": 95, "magnetic_order": "ferromagnetic", "kind_of_order_is_decided_in_this_method": false}, "notes_on_the_results": {"notes": ["At Np the calculation gives a quadrupole coupling eQVzz of +119.78 mm/s, from Vzz = +61.2 at 61° to its shortest bond (to N) and η = 0.01, with Vzz in 10²¹ V/m².", "No quadrupole coupling is given as a value, since the f shell may be partly filled, and this calculation can't be relied on for which of its orbitals are filled.", "No hyperfine field is given, since at Np it usually comes mostly from the 5f electrons' orbital moment, which needs spin–orbit coupling.", "The remaining notes are on the crystal's structure and ground state.", "The magnetic order is undecided, since the lowest states are too close to rank with confidence.", "The gap depends on the order: in r²SCAN and on the same k-points, another state, with opposed spins and no net moment, has a gap of 0.44 eV."]}, "run_times": {"this_property": ["r²SCAN single point with electric field gradients, 2 runs (12 atoms, spin-polarised, 800 eV cutoff): 5.3 min (11×11×11 k-mesh) and 12 min (576 k-points) on 16 vCPUs (Intel Xeon)."]}}